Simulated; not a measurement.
{"formula": "YScNi2", "space_group": "Amm2", "property": "plasma frequency and Fermi velocity", "method": {"name": "r²SCAN", "program": "The DFT code and BoltzTraP2 26.3.1", "known_error": "In our tests on 28 metals, its plasma frequencies missed the measured ones by 13% in the median and were mostly too high, most of all in the magnets Fe and FeSn, at 1.7 and 2.6 times the measured."}, "notes": ["BoltzTraP2 interpolated the bands from 469 irreducible k-points. The sums over the Fermi surface are at 300 K, without spin–orbit coupling. The plasma frequency is Drude's, unscreened. All electrons are taken to have one mean free path λ, which isn't calculated. Correlations that make electrons heavier are left out."], "values": {"plasma_frequency_eV": 4.05, "rms_fermi_velocity_1e5_m_per_s": 3.95, "resistivity_times_mean_free_path_1e-16_ohm_m2": 12.4, "lowest_plasma_frequency_eV": 2.92, "highest_plasma_frequency_eV": 4.8, "resistivity_times_mean_free_path_along_best_axis_1e-16_ohm_m2": 9.36, "resistivity_times_mean_free_path_along_worst_axis_1e-16_ohm_m2": 22.5}, "structure": {"cell": {"a": 4.094, "b": 3.602, "c": 9.893}, "sites": [["Y", "2a", 0, 0, 0], ["Sc", "2b", 0.5, 0, 0.2796], ["Ni", "2a", 0, 0, 0.7202], ["Ni", "2b", 0.5, 0, 0.5797]], "relaxed_in": "r²SCAN", "starting_structure": "a calculated one from the Alexandria database"}, "ground_state": {"method": "r²SCAN", "program": "dft", "energy_above_hull_meV_per_atom": 38, "magnetic_order": "none"}, "notes_on_the_results": {"notes": ["The plasma frequency is 4.80 eV along a, 4.21 along b and 2.92 along c, with a root mean square of 4.05. On their own k-mesh, these sums have 0.74 states per eV and atom at the Fermi level.", "The resistivity times λ is 9.36 × 10⁻¹⁶ Ω m² along a, 11.1 along b and 22.5 along c, with a harmonic mean of 12.4."]}, "run_times": {"this_property": ["r²SCAN single point with band energies, 3 runs (4 atoms, 576 k-points): from 18 s (bands at 192 k-points) to 26 s (bands at 469 k-points) on 4 vCPUs (AMD EPYC), summing to 65 s.", "BoltzTraP2, band interpolation and Boltzmann transport, 2 runs (4 atoms, 3 bands): 5 s (192 irreducible k-points) and 6 s (469 irreducible k-points) on 4 vCPUs (AMD EPYC).", "Together these used 5.1 vCPU-minutes."]}}